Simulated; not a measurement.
{"formula": "Ag3Ni2RhO6", "space_group": "C2/m", "property": "orbital make-up of the electronic states", "method": {"name": "r²SCAN+U (U = 2.4 eV on Ni), with Löwdin's projections of the states", "program": "our DFT code", "known_error": "In our tests on eleven compounds of Cr to Ni, VASP's U, which acts on other orbitals than our DFT code's, gave the d states 1 to 9 points more of the valence edge, in one made the lowest empty state another band's, and moved the d states' centre up by up to 0.4 eV and the anion's p down by up to 0.6 in the five where those were compared, while another choice of orbitals often changes a share by 10 to 60% of itself."}, "notes": ["Our DFT code projects the states on free atoms' orbitals, made orthogonal by Löwdin's method, and our own script averages over energy, so counts and shares are approximate.", "A shell's centre is the mean energy of the middle 80% of its filled states, over all its element's atoms, and its marks are the means around their 10% and 90% points. Its count includes its share of the bonds, so a formally empty shell has one too.", "What a shell has below the lowest energy that is counted, as in the 2s bands of N, O and F, is left out, so its count can be short.", "Energies are from the Fermi level, and states are counted down to −12 eV. A shell may have gaps between its marks, so its centre is a mean and needn't be a level. Weight in a distant band can pull a mark far out, and the centre too.", "The U lowers the filled states of the shell that it acts on and raises the empty ones, so these figures depend on its size.", "Densities of states are of both spins, and are converged to about 5%, except beside narrow peaks and in dips. Those at the Fermi level are averaged over about 0.1 eV, so beside a steep edge they take in its tail.", "The rest of the states lies in shells that aren't named, such as most elements' outer s, or in no orbital, as between the atoms. Most metals' empty p shells aren't projected on, so their neighbours' counts and shares take in part of that weight.", "The remaining notes are on the crystal's structure and ground state.", "r²SCAN+U can choose the wrong magnetic order, or give one to a crystal that really has none."], "caution": "The crystal's structure or ground state is in some doubt; see the notes after the results.", "structure": {"cell": {"a": 5.251, "b": 8.903, "c": 6.191, "beta": 110.06}, "sites": [["Ag", "2a", 0, 0, 0], ["Ag", "4g", 0, 0.3316, 0], ["Ni", "4h", 0, 0.3341, 0.5], ["Rh", "2c", 0, 0, 0.5], ["O", "4i", 0.3969, 0, 0.6842], ["O", "8j", 0.0974, 0.1634, 0.3206]], "relaxed_in": "r²SCAN+U (U = 2.4 eV on Ni)", "starting_structure": "a calculated one from the Alexandria database"}, "values": {"filled_shells": {"Ag 4d": {"electrons_per_atom": 9.8, "centre_eV": -3.2, "lower_mark_eV": -5.0, "upper_mark_eV": -1.7}, "Ni 3d": {"electrons_per_atom": 8.2, "centre_eV": -3.26, "lower_mark_eV": -6.0, "upper_mark_eV": -1.5}, "Rh 4d": {"electrons_per_atom": 7.0, "centre_eV": -3.17, "lower_mark_eV": -6.5, "upper_mark_eV": -0.4}, "O 2p": {"electrons_per_atom": 5.0, "centre_eV": -3.89, "lower_mark_eV": -6.4, "upper_mark_eV": -0.9}}, "states_at_the_fermi_level_per_eV_per_atom": 0.34, "mean_states_per_eV_per_atom_in_ranges_from_the_fermi_level": {"−1.5 to 0 eV": 0.65, "−0.3 to 0 eV": 0.42, "0 to 0.3 eV": 0.35, "0 to 1.5 eV": 0.11}, "shares_at_the_fermi_level_percent": {"O 2p": 48, "Rh 4d": 29, "Ni 3d": 10, "Ag 4d": 9, "the rest": 5}, "states_at_the_fermi_level_per_eV_per_atom_of_its_element": {"Ag 4d": 0.12, "Ni 3d": 0.2, "Rh 4d": 1.18, "O 2p": 0.32}}, "ground_state": {"method": "r²SCAN+U", "program": "our DFT code", "energy_above_hull_meV_per_atom": 91, "magnetic_order": "ferrimagnetic"}, "notes_on_the_results": {"notes": ["Within 1.5 eV of the Fermi level the density of states, per eV and atom and averaged over about 0.1 eV, is highest (0.87) at −0.95 eV. Unaveraged, it is under 0.002, as in a gap or a very light band, from about +0.67 to +1.22 eV.", "The remaining notes are on the crystal's structure and ground state.", "The crystal lies 91 meV per atom above another structure of this formula, one built by analogy with a form of Li₃Ni₂RhO₆, in space group C2/m too but with its atoms arranged differently.", "The electrons with a U may settle in several states, and this is the lowest that a search found in this cell.", "The crystal comes out as a metal with its U, which suits insulators: a U favours moments, and an order of charges or orbitals that would open a gap can be missed.", "The ground state leaves out spin–orbit coupling, which is strong on Rh, and can change or remove the moments, and with them the order and any gap."]}, "run_times": {"this_property": ["Our DFT code, r²SCAN+U single point with density of states (12 atoms, 384 k-points, 2,700-point k-mesh for the density of states, spin-polarised): 2.4 min on 16 vCPUs (Intel Xeon)."]}}